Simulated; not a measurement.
{"formula": "Ta3V3Sb2", "space_group": "R32", "property": "Bader charges", "method": {"name": "r²SCAN, with Bader's analysis of the density", "program": "our DFT code", "known_error": "In our tests on over 100 crystals, our DFT code's and VASP's mean charges of an element differed by 0.01 e in the median, and by about 0.3 e at most, in perchlorates, where our DFT code's match a calculation with all the electrons."}, "notes": ["A Bader charge is not an oxidation state: in a salt it's usually smaller, and in an alloy it also counts how the atoms share the space.", "Our own script averages the atoms' charges, and gives any maximum of the density on a bond between two like atoms of a non-metal or metalloid to those atoms.", "Electrons between the atoms, as in an electride, count as an atom's unless the density has a maximum there.", "The values leave out spin–orbit coupling."], "values": {"mean_charges_e": {"Ta": 0.21, "V": 0.56, "Sb": -1.17}, "mean_basin_volumes_Å3": {"Ta": 17.3, "V": 12.1, "Sb": 22.5}}, "structure": {"cell": {"a": 7.242, "c": 8.785}, "sites": [["Ta", "9d", 0.2449, 0, 0], ["V", "9e", 0.7406, 0, 0.5], ["Sb", "6c", 0, 0, 0.2623]], "relaxed_in": "r²SCAN", "starting_structure": "a calculated one from the Open Quantum Materials Database"}, "ground_state": {"method": "r²SCAN", "program": "our DFT code", "energy_above_hull_meV_per_atom": 25, "magnetic_order": "none"}, "run_times": {"this_property": ["Our DFT code, r²SCAN single point with Bader charges (8 atoms, 686 k-points): 70 s on 4 vCPUs (AMD EPYC)."]}}